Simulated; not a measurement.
{"film": "amorphous SiOₓ with x = 1.75", "guest": "Li", "method": "Plane-wave PAW DFT in our DFT code, at Γ, in fixed periodic cells with one added atom of the guest. Many starts were proposed by a learned potential, and r²SCAN found every structure here, with a cutoff of 330 eV, coarse grids and a held total spin. Energies are single points at those structures, with a free spin and the program's search for lower electronic states, in r²SCAN, r²SCAN+rVV10 and PBEsol at 570 eV, and in HSE06 and DD-PBE0 at 510 eV. (The cutoffs are smooth, and the program's warnings quote their upper ends, 10% higher.) Another method may prefer another site, spin or path than r²SCAN's. DD-PBE0 is PBE0 with 1/ε∞ of exact exchange, here 0.43. A full shell with a wide gap was tested for a magnetic state only in r²SCAN. There is no spin–orbit coupling, and no thermal or zero-point term. A cell's highest filled and lowest empty Kohn–Sham levels are given where they lie at the guest, shifted for its images, which can put them outside the gap.", "cells": "The film is modelled by 5 periodic cells, with no surface, which were chosen from 12 for a low energy and a wide gap. Each was built from chosen groups, with no dangling bond, by Wooten, Winer and Weaire's bond switching on our own rough springs, at a chosen 2.2 g/cm³, so its chemistry is assumed, and a deposited film has more defects. The learned potential PET-MAD-S 1.6 then relaxed each, with or without a brief anneal, and kept whichever of 30 or more local disturbances lowered it, and r²SCAN+rVV10 relaxed it to zero stress. This record uses 2 of them.", "check_against_measurements": "We found no measured energy of solution or charge level to check these against. Ten ions' bonds in silica, two silicate glasses and As₂Se₃ were a mean of 3.7% from those in X-ray absorption, and mostly too long, which missed our mark of 3%. The measured ions have compensating charges nearby, which these lack, and six are in a glass of another composition.", "known_errors": "Cells scatter by a median 0.14 eV, and in 10 trials another seed's first search moved the stablest energy by a mean of 0.15 eV (each about 6% of a typical one), and at worst by 0.65 eV. In cells four times as large, 9 energies at charge +1 moved by a mean of 0.02 eV (about 1%), 16 at +2 by 0.10 eV (2%), and 10 at higher charges by 0.25 eV (5%), and at worst by 0.53 eV. About a tenth of charged sites have a potential that is centred away from the guest, and can be further off. VASP's r²SCAN, at the same structures, differed from 21 energies of solution by a mean of 0.04 eV (1.5%). A search twice as hard found a site over 0.1 eV lower for 16 of 81 charges, and ended that much higher for 3. Real films have rarer and deeper sites, and other defects, than a few small cells do, and their density may differ.", "film_alone": {"atoms_in_a_cell": {"Si": 40, "O": 70}, "density_g_per_cm3": 2.28, "r²SCAN_permittivity_at_Γ_as_a_median_of_three_cells": {"static": 4.16, "optical": 2.35}, "gap_at_Γ_eV": {"r²SCAN": 4.88, "r²SCAN+rVV10": 4.83, "PBEsol": 4.38, "HSE06": 5.78, "DD-PBE0": 8.06}}, "definitions": "An energy of solution is that of moving one atom from its own crystal (bcc Li, relaxed in each semilocal method on a dense mesh), or from the vacuum, to the lowest site found in a cell. Any electrons go to or from the middle of that method's gap. A real contact sets another Fermi level, and each eV higher adds the charge × 1 eV, so a negative energy needn't mean that the metal dissolves. A charge is the whole cell's, and needn't be the guest's oxidation state. Its images are corrected by Kumagai and Oba's scheme. Charges from 0 to +1 were tried. A learned potential relaxed over 100 starts in a cell, in its voids and its bonds, and at each charge r²SCAN relaxed the lowest few and some others. The guest replaces no atom, so a slow reaction with the film could end lower. A charge has values only if r²SCAN leaves no loose electron, hole or spin in the film in at least half of the cells, though the film's own bonds may take up or give a pair of electrons. A level under 0 or over the gap lies in a band. Two of the film's atoms count as bonded up to 0.33 Å over their covalent radii's sum, unless both are Si, Ge, B or P and they share two or more N, O or C neighbours. A bond is listed as broken or made only if their distance also changes by over 0.5 Å, and a metal's contacts with metals, Si or Ge aren't listed.", "stablest_charge_at_mid-gap": {"r²SCAN": "+1", "r²SCAN+rVV10": "+1", "PBEsol": "+1", "HSE06": "+1", "DD-PBE0": "+1"}, "its_mean_energy_of_solution_eV": {"from_its_crystal": {"r²SCAN": -1.03, "r²SCAN+rVV10": -1.1, "PBEsol": -1.01}, "from_the_free_atom": {"r²SCAN": -2.61, "r²SCAN+rVV10": -2.72, "PBEsol": -2.68, "HSE06": -2.63, "DD-PBE0": -2.77}}, "references'_moments_μB": {"the_free_atom": 1.0}, "methods_agree_on": {"the_sign_from_its_crystal": true, "the_sign_from_the_free_atom": true}, "by_charge": {"+1": {"mean_from_its_crystal_eV": {"r²SCAN": -1.03, "r²SCAN+rVV10": -1.1, "PBEsol": -1.01}, "mean_from_the_free_atom_eV": {"r²SCAN": -2.61, "r²SCAN+rVV10": -2.72, "PBEsol": -2.68, "HSE06": -2.63, "DD-PBE0": -2.77}, "r²SCAN_lowest_sites": {"cell 1": {"from_its_crystal_eV": -1.01, "charge_correction_in_that_eV": 0.4, "film's_bonds_changed": "none", "neighbours_Å": "O 1.99, O 2.00, O 2.03, O 2.15", "cell's_moment_μB": 0, "atoms_within_3.6_Å_of_the_guest_xyz": "O -1.36 0.98 -1.06; O 1.46 1.37 0.10; O 0.91 -1.37 1.20; O -0.11 -1.87 -1.06; Si 0.64 -2.65 0.18; Si -0.76 1.19 -2.62; Si 2.25 1.39 1.57; O 0.70 1.88 -2.37; Si 1.66 2.39 -1.18; Si 2.15 -0.84 2.15; Si -2.48 1.94 -0.30; O -1.00 1.49 2.65; O -0.60 -0.33 -3.14; Si -0.51 -1.89 -2.68"}, "cell 2": {"from_its_crystal_eV": -1.05, "charge_correction_in_that_eV": 0.38, "film's_bonds_changed": "none", "neighbours_Å": "O 1.94, O 2.02, O 2.04, O 2.18", "cell's_moment_μB": 0, "atoms_within_3.6_Å_of_the_guest_xyz": "O 0.30 1.91 0.13; O 0.27 -1.33 -1.49; O 0.08 -1.09 1.72; O -2.02 0.06 0.83; O -1.36 1.48 -1.73; Si -1.58 -1.24 1.74; Si -1.03 2.57 -0.61; Si 1.90 -1.54 -1.80; Si -1.12 -2.04 -2.07; Si 1.47 2.64 1.02; O 1.90 1.54 2.09; Si -2.64 1.47 1.44; O 2.46 -2.28 -0.49; O -1.88 -2.75 -0.83; O -1.91 -0.83 -2.80; O -2.26 2.65 0.40; O 1.79 1.61 -2.57; Si 1.12 -1.76 2.86"}}}}, "charges_with_no_value": {"0": "In r²SCAN an electron lies in the film, away from the guest, in most or all of the cells."}, "run_times": ["the guest's starting places, by geometry alone, 2 runs: 9 s each on 4 vCPUs (AMD EPYC).", "relaxations with a learned potential, and not DFT, 8 runs (111 atoms): 5 to 26 s each on one shared H100.", "relaxations at each charge, in r²SCAN at the searches' cutoff, in our DFT code, 2 runs (111 atoms): 418 to 673 s each on 8 vCPUs (AMD EPYC, Intel Xeon).", "single points in r²SCAN, then r²SCAN+rVV10, then PBEsol, with the search for lower states, in our DFT code, 4 runs (110 to 111 atoms): 52 to 327 s each on 8 vCPUs (AMD EPYC, Intel Xeon).", "single points in HSE06, then DD-PBE0, with the search for lower states, in our DFT code, 2 runs (110 atoms): 16 to 18 s each on one H200.", "single points in HSE06, then DD-PBE0, with the search for lower states, in our DFT code, 2 runs (111 atoms): 15 to 16 s each on one H100.", "relaxations of the film with the guest taken out, in r²SCAN at the searches' cutoff, in our DFT code, 2 runs (110 atoms): 89 to 118 s each on 4 vCPUs (Intel Xeon).", "the free atom in r²SCAN, in our DFT code (1 atoms): 29 s on 8 vCPUs (AMD EPYC).", "the free atom in r²SCAN+rVV10, in our DFT code (1 atoms): 35 s on 8 vCPUs (AMD EPYC).", "the free atom in PBEsol, in our DFT code (1 atoms): 17 s on 8 vCPUs (AMD EPYC).", "the free atom in HSE06, in our DFT code (1 atoms): 22 s on 8 vCPUs (AMD EPYC).", "the free atom in DD-PBE0, in our DFT code (1 atoms): 107 s on 8 vCPUs (Intel Xeon).", "the guest's own crystal, relaxed in r²SCAN, in our DFT code (1 atoms): 8 s on 8 vCPUs (AMD EPYC).", "the guest's own crystal, relaxed in r²SCAN+rVV10, in our DFT code (1 atoms): 10 s on 8 vCPUs (AMD EPYC).", "the guest's own crystal, relaxed in PBEsol, in our DFT code (1 atoms): 7 s on 8 vCPUs (AMD EPYC)."]}